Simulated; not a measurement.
{"formula": "Tl2SrFeCl6", "space_group": "P2_1/c", "property": "magnetic ground state among collinear orders", "method": {"name": "r²SCAN+U+rVV10 (U = 2.5 eV on Fe)", "program": "dft", "known_error": "On oxides and halides with a U in our tests, it told rightly whether a magnet has a net moment or is an antiferromagnet in 158 of 184, missed measured ordered moments by 0.3 μB on average, and gave an order to 10 of 11 that really have none. Its competing phases and elements may have used any of our builds. Put on one zero, their energies agreed within 0.13 meV per atom in nine of ten, but about one magnetic run in fifty ended in another state."}, "notes": ["The moments are spins alone, and a site's is that within a sphere whose radius is about 0.4 of its atom's shortest bond.", "A label such as Cl3 counts that element's sites, in the structure's order.", "The values with spin–orbit coupling rest on a further run, with no atom moved and the spins started along c. All the others leave it out.", "In our tests on five chlorides and bromides, the gap in r²SCAN with a U was up to 1.5 eV too narrow."], "caution": "Some of these results are doubtful; see the notes after them.", "values": {"magnetic_order": "antiferromagnetic", "kind_of_order_is_decided_in_this_method": false, "net_moment_μB_per_formula_unit": 0.0, "site_moments_μB": {"Fe": [3.62, -3.62], "Cl3": [0.03, -0.03]}, "with_spin_orbit": {"sizes_of_spin_moments_μB": {"Fe": 3.62}}, "without_it_on_the_same_k_points": {"sizes_of_spin_moments_μB": {"Fe": 3.62}}, "list_of_orders": [{"order": "the ground state's order (spins opposed in all of the Fe–Fe pairs at 7.06 Å, none at 7.31 Å, all at 7.33 Å and none at 7.48 Å)", "energy_meV_per_magnetic_atom": -0.4}, {"order": "spins opposed in all of the Fe–Fe pairs at 7.06 Å, all at 7.31 Å, none at 7.33 Å and none at 7.48 Å", "energy_meV_per_magnetic_atom": -0.3}, {"order": "spins opposed in none of the Fe–Fe pairs at 7.06 Å, half at 7.31 Å, half at 7.33 Å and all at 7.48 Å", "energy_meV_per_magnetic_atom": -0.3}, {"order": "spins opposed in all of the Fe–Fe pairs at 7.06 Å, half at 7.31 Å, half at 7.33 Å and none at 7.48 Å", "energy_meV_per_magnetic_atom": -0.2}, {"order": "parallel spins", "energy_meV_per_magnetic_atom": 0}]}, "structure": {"cell": {"a": 7.06, "b": 7.478, "c": 12.612, "beta": 124.29}, "sites": [["Tl", "4e", 0.2691, 0.0681, 0.749], ["Sr", "2a", 0, 0, 0], ["Fe", "2d", 0.5, 0, 0.5], ["Cl", "4e", 0.1824, 0.0151, 0.2661], ["Cl", "4e", 0.2452, 0.678, 0.0383], ["Cl", "4e", 0.3685, 0.2167, 0.0395]], "relaxed_in": "r²SCAN+U+rVV10 (U = 2.5 eV on Fe)", "starting_structure": "a calculated one from the Alexandria database"}, "ground_state": {"method": "r²SCAN+U+rVV10", "program": "dft", "energy_above_hull_meV_per_atom": 45}, "notes_on_the_results": {"notes": ["By their coarse meshes of k-points, the list's energies can be several meV off.", "The magnetic order is undecided, since the lowest states are too close to rank with confidence. One of them has a net moment of 4.0 μB per formula unit, and the values are for another. Spins are opposed in all of the Fe–Fe pairs at 7.06 Å and in none at 7.31 Å. The spins form alternating (1 0 −2) layers, 5.9 Å apart. With its spins parallel, the net moment is 4.00 μB per formula unit, which counts the spin outside the spheres too. The spins lie 7.1 Å or more apart and hardly couple, so they would be paramagnetic at all but the lowest temperatures.", "This is the lowest state found from nine collinear starts. The list's distances and energies, per Fe, are from rougher runs with fewer k-points, on the structure relaxed from parallel spins. With the full k-points, and relaxed only where that promised a gain, this state lies 0.4 meV per Fe below parallel spins. Relaxing this order promised next to no gain, so its structure is the one to which the parallel start relaxed. The gap depends on the order: in r²SCAN+U+rVV10 and on the same k-points, another state, with a net moment of 4.0 μB per formula unit, has a gap that is 0.11 eV narrower. In the rougher runs, an opposed order at −0.3 meV per Fe has a gap in r²SCAN+U+rVV10 that is 0.18 eV wider than parallel spins'. The list leaves out further states, from −0.1 up.", "The electrons with a U may settle in several states, and this is the lowest that a search found in this cell."]}}